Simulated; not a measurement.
{"formula": "Ca3GeSi2O9", "space_group": "P-1", "property": "spin–orbit splittings at the band edges", "method": {"name": "r²SCAN with spin–orbit coupling", "program": "dft", "known_error": "In our tests on 11 semiconductors with no atom heavier than tellurium, r²SCAN's split-off energies were typically 5% under the measured ones (in Carrier and Wei, arXiv:cond-mat/0403409), while its gaps are usually too narrow, and its spin splittings have had only one test against measurement (Sakano et al., arXiv:1205.3005)."}, "notes": ["The bands, and so the gap, were made self-consistent with spin–orbit coupling, with no atom moved.", "The crystal has an inversion, which with time reversal keeps every level twofold, so no band's spins are split.", "Coordinates of k are in the reciprocal axes of the conventional cell.", "The remaining notes are on the crystal's structure and ground state.", "The gap in r²SCAN is typically 20 to 30% too narrow, by our tests."], "structure": {"cell": {"a": 7.141, "b": 7.398, "c": 7.987, "alpha": 103.35, "beta": 95.09, "gamma": 90.45}, "sites": [["Ca", "2i", 0.0323, 0.2564, 0.0067], ["Ca", "2i", 0.2659, 0.9206, 0.7099], ["Ca", "2i", 0.2668, 0.4319, 0.7074], ["Ge", "2i", 0.2279, 0.109, 0.3183], ["Si", "2i", 0.2265, 0.5522, 0.3191], ["Si", "2i", 0.4436, 0.7722, 0.1017], ["O", "2i", 0.0228, 0.0333, 0.1874], ["O", "2i", 0.0334, 0.5671, 0.2013], ["O", "2i", 0.238, 0.1259, 0.5347], ["O", "2i", 0.2305, 0.6358, 0.5229], ["O", "2i", 0.2738, 0.3306, 0.2801], ["O", "2i", 0.2989, 0.7237, 0.9304], ["O", "2i", 0.3323, 0.2362, 0.9064], ["O", "2i", 0.4024, 0.6383, 0.2368], ["O", "2i", 0.4158, 0.9874, 0.2156]], "relaxed_in": "r²SCAN", "starting_structure": "a calculated one from the Materials Project"}, "values": {"r²SCAN_gap_without_the_coupling_eV": 5.12, "r²SCAN_gap_with_the_coupling_eV": 5.12, "valence_top_at": "near k = (0.46, −0.42, 0.54)", "conduction_bottom_at": "Γ", "valence_spin_splitting_meV": 0, "valence_spin_splitting_coefficient_α_eV_Å": 0, "conduction_spin_splitting_meV": 0, "conduction_spin_splitting_coefficient_α_eV_Å": 0}, "ground_state": {"method": "r²SCAN", "program": "dft", "energy_above_hull_meV_per_atom": 10, "magnetic_order": "none"}, "notes_on_the_results": {"notes": ["Without the coupling, neither edge is a threefold level that lies clear of the other bands, so no split-off energy is given."]}, "run_times": {"this_property": ["r²SCAN+SOC single point with band energies (30 atoms, 24 k-points, with a search for the band edges over many further k-points): 44 s on 16 vCPUs (AMD EPYC)."]}}